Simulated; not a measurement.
{"formula": "RbNaHfF6", "space_group": "P-31c", "property": "refractive index and optical absorption", "method": {"name": "r²SCAN by independent particles, moved to HSE06's gap, without excitons, local fields, phonons or spin–orbit coupling", "program": "dft", "known_error": "In our tests on 54 crystals with direct gaps over 1.2 eV, it missed the refractive index measured below the gap by 3% on average, while Abbe numbers were about a quarter too high, and absorption near the edge was often only half the measured."}, "notes": ["The onsets rest on HSE06's gap, which is too narrow in such halides, and leave out excitons, which lower a real edge and so take back part of that error. In our tests on five, that gap lay from 1.5 eV under the measured edge of absorption to 0.3 above it.", "The remaining notes are on the crystal's structure and ground state.", "The gap of a halide in r²SCAN is typically 25 to 35% too narrow, by our tests."], "structure": {"cell": {"a": 5.827, "c": 11.611}, "sites": [["Rb", "2b", 0, 0, 0], ["Na", "2c", "1/3", "2/3", 0.25], ["Hf", "2d", "2/3", "1/3", 0.25], ["F", "12i", 0.0366, 0.3964, 0.6528]], "relaxed_in": "r²SCAN", "starting_structure": "a calculated one from the Alexandria database"}, "values": {"refractive_index_at_long_wavelengths": 1.38, "electronic_permittivity": 1.9, "refractive_index_at_589_nm": 1.39, "refractive_index_at_589_nm_by_polarisation": {"across c": 1.39, "along c": 1.38}, "birefringence_at_long_wavelengths": 0.007, "birefringence_at_589_nm": 0.007, "abbe_number": 91, "onset_of_direct_absorption_at_1_per_μm_eV": 9.47, "onset_above_band_gap_eV": 0.22, "onset_of_direct_absorption_at_10_per_μm_eV": 10.1, "direct_absorption_at_589_nm_per_μm": 0, "efficiency_of_an_ideal_solar_cell_0.5_μm_thick_by_direct_absorption_percent": 0.0}, "ground_state": {"method": "r²SCAN", "program": "dft", "energy_above_hull_meV_per_atom": 28, "magnetic_order": "none"}, "notes_on_the_results": {"notes": ["Every transition is moved up by 1.29 eV, which makes the least direct gap 9.24 eV, as in HSE06. That is also its band gap.", "The transition across r²SCAN's least direct gap, at Γ, is weak: its Kane energy 2|p|²/m is 0.45 eV, as a mean over polarisations (0.00 across c and 1.4 along c). The first transition at that point whose mean Kane energy is 1 eV or more lies 0.24 eV higher.", "Some polarisation reaches 1 per μm at 9.36 eV, and at 9.48 eV all of them do, a spread of 0.11 eV. By axis, it is first reached at 9.48 eV across c and 9.36 eV along c.", "Up to 16 eV, the mean ε₂, smoothed by 0.1 eV, has peaks of 6.1 at 10.5 eV, 1.7 at 11.1 eV, 0.91 at 12.8 eV and 2.0 at 14.8 eV."]}, "run_times": {"this_property": ["HSE06 single point with band energies (18 atoms, 32 k-points, bands at 2 k-points): 30 s on 16 vCPUs (AMD EPYC).", "r²SCAN single point with independent-particle optics (18 atoms, 75 k-points, 179 bands, k·p interpolation between the k-points): 1.9 min on 4 vCPUs (AMD EPYC).", "r²SCAN single point with independent-particle optics (18 atoms, 75 k-points, 1 k-point for the optics, 63 empty bands): 17 s on 4 vCPUs (AMD EPYC).", "Together these used 17 vCPU-minutes."]}}